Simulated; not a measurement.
{"formula": "Y2VPt3Si4", "space_group": "P-4m2", "property": "relaxed structure and formation energy", "method": {"name": "r²SCAN", "program": "dft", "known_error": "On magnetic metals in our tests, it missed measured formation enthalpies by 0.08 eV per atom and volumes by 2% on average. Its competing phases and elements may have used any of our builds. Put on one zero, their energies agreed within 0.13 meV per atom in nine of ten, but about one magnetic run in fifty ended in another state."}, "notes": ["A learned potential took the relaxation's first steps, and DFT finished it. No distortion of lower symmetry was looked for, except any that an order of spins or orbitals brings, so the crystal may be unstable against one.", "The values with spin–orbit coupling rest on a further run, with no atom moved and the spins started along c. All the others leave it out.", "The hull is built from a list of measured and predicted phases of these elements, in the same method. Most of those were relaxed by a learned potential and then loosely by DFT, which in a few left the potential's cell as it was.", "In our tests the cohesive energies of 22 transition metals missed by 0.4 eV per atom on average, and a compound carries its elements' errors in proportion.", "The states at the Fermi level are averaged over about 0.1 eV.", "A label such as Pt1 counts that element's sites, in the structure's order.", "Our list of phases has no other structure of this formula, so none was compared.", "r²SCAN can give a metal moments that are too large, or that the real one lacks, and can choose the wrong order."], "structure": {"cell": {"a": 4.123, "c": 10.14}, "sites": [["Y", "2g", 0, 0.5, 0.2534], ["V", "1a", 0, 0, 0], ["Pt", "1b", 0.5, 0.5, 0], ["Pt", "2g", 0, 0.5, 0.6241], ["Si", "1c", 0.5, 0.5, 0.5], ["Si", "1d", 0, 0, 0.5], ["Si", "2g", 0, 0.5, 0.8626]], "relaxed_in": "r²SCAN", "before_relaxation": {"source": "a calculated one from the Alexandria database", "space_group": "P-4m2", "cell": {"a": 4.125, "c": 10.223}, "sites": [["Y", "2g", 0, 0.5, 0.2522], ["V", "1a", 0, 0, 0], ["Pt", "1b", 0.5, 0.5, 0], ["Pt", "2g", 0, 0.5, 0.6256], ["Si", "1c", 0.5, 0.5, 0.5], ["Si", "1d", 0, 0, 0.5], ["Si", "2g", 0, 0.5, 0.8637]]}}, "values": {"formation_energy_eV_per_atom": -1.066, "energy_above_hull_meV_per_atom": 19, "cohesive_energy_eV_per_atom": 5.93, "band_gap_eV": 0.0, "states_at_fermi_level_per_eV_per_atom": 0.22, "unenhanced_sommerfeld_coefficient_mJ_per_K2_per_mol_of_atoms": 0.52, "density_g_per_cm3": 8.92, "volume_Å3_per_atom": 17.24, "magnetic_order": "antiferromagnetic", "kind_of_order_is_decided_in_this_method": true, "net_moment_μB_per_formula_unit": 0.0, "formation_energy_with_spin_orbit_eV_per_atom": -1.063, "band_gap_with_spin_orbit_eV": 0.0, "states_at_fermi_level_with_spin_orbit_per_eV_per_atom": 0.24, "dimensions_of_bonding": 3, "is_polar": false, "nearest_neighbours_Å": {"Pt–Si": 2.42, "V–Si": 2.49, "Y–Si": 3.14}, "neighbours": {"Y": "8 Si (4 at 3.14 and 4 at 3.24 Å), 6 Pt (4 at 3.17 and 2 at 3.29 Å) and 2 V at 3.29 Å", "V": "4 Si at 2.49 Å, 4 Pt at 2.92 Å and 4 Y at 3.29 Å", "Pt1": "4 Si at 2.49 Å, 4 V at 2.92 Å and 4 Y at 3.29 Å", "Pt2": "5 Si at 2.42 Å and 4 Y at 3.17 Å", "Si1 and Si2": "4 Pt at 2.42 Å, 4 Si at 2.92 Å and 4 Y at 3.24 Å", "Si3": "3 Pt (1 at 2.42 and 2 at 2.49 Å), 2 V at 2.49 Å and 4 Y at 3.14 Å"}, "shortest_distances_of_other_pairs_Å": {"Pt–Pt": 3.85}, "lowest_mixture_of_other_formulas": [{"formula": "YPt2Si2", "space_group": "P4/nmm", "share_of_atoms": 0.6, "formation_energy_eV_per_atom": -1.167, "structure_is_from": "the Materials Project"}, {"formula": "V5Si3", "space_group": "I4/mcm", "share_of_atoms": 0.16, "formation_energy_eV_per_atom": -0.622, "structure_is_from": "the Materials Project"}, {"formula": "Y2PtSi3", "space_group": "P6/mmm", "share_of_atoms": 0.12, "formation_energy_eV_per_atom": -1.089, "structure_is_by_analogy": true}, {"formula": "YPtSi", "space_group": "Pmmn", "share_of_atoms": 0.12, "formation_energy_eV_per_atom": -1.292, "structure_is_by_analogy": true}], "energy_above_that_mixture_meV_per_atom": 19}, "notes_on_the_results": {"notes": ["The formation energy is relative to hcp Y (ferromagnetic in r²SCAN, unlike the real metal; the moments lower that metal by about 40 meV per Y atom), bcc V, fcc Pt and diamond Si.", "It has no gap, as the valence and conduction bands overlap, by at least 0.39 eV.", "With spin–orbit coupling it has no gap, as the valence and conduction bands overlap by at least 0.26 eV. Without it there is none, as they overlap by at least 0.39 eV. The two overlaps come from different k-points, so a change in them needn't all be the coupling's."]}, "run_times": {"relaxation_and_ground_state": ["The learned potential PET-OMat, first guess at the structure, which DFT may not use (10 atoms): 14 s on 4 vCPUs (AMD EPYC).", "r²SCAN single point, 4 runs (10 atoms): from 14 s (64 k-points, spin-polarised) to 25 s (324 k-points, spin-polarised, light settings) on 4 vCPUs (AMD EPYC), summing to 75 s.", "r²SCAN single point, 8 runs (spin-polarised): from 9 s (20 atoms, 128 k-points, light settings) to 31 s (40 atoms, 81 k-points, light settings) on 16 vCPUs (AMD EPYC), summing to 2.6 min.", "r²SCAN relaxation, 2 runs (spin-polarised): 20 s (10 atoms, 256 k-points, 5 steps) and 31 s (20 atoms, 147 k-points, 4 steps) on 16 vCPUs (AMD EPYC).", "r²SCAN single point with band energies, 4 runs (20 atoms, 288 k-points, spin-polarised): from 37 s (bands at 22 k-points) to 1.8 min (bands at 224 k-points) on 16 vCPUs (AMD EPYC), summing to 4.3 min.", "r²SCAN single point with density of states (20 atoms, 75 k-points, 600-point k-mesh for the density of states, spin-polarised): 26 s on 16 vCPUs (AMD EPYC).", "r²SCAN+SOC single point with density of states (20 atoms, 75 k-points, 600-point k-mesh for the density of states): 80 s on 16 vCPUs (AMD EPYC).", "r²SCAN+SOC single point with band energies (20 atoms, 75 k-points, bands at 12 k-points): 30 s on 16 vCPUs (AMD EPYC).", "Together these used 2.8 vCPU-hours."]}}